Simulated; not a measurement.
{"formula": "Ti2NiPdCu2Al2", "space_group": "P-4m2", "property": "relaxed structure and formation energy", "method": {"name": "r²SCAN", "program": "dft", "known_error": "On alloys and other crystals with few anions or none in our tests, it missed measured formation enthalpies by 0.05 eV per atom and volumes by 1.5% on average. Its competing phases and elements may have used any of our builds. Put on one zero, their energies agreed within 0.13 meV per atom in nine of ten, but about one magnetic run in fifty ended in another state."}, "notes": ["A learned potential took the relaxation's first steps, and DFT finished it. No distortion of lower symmetry was looked for, except any that an order of spins or orbitals brings, so the crystal may be unstable against one.", "The hull is built from a list of measured and predicted phases of these elements, in the same method. Most of those were relaxed by a learned potential and then loosely by DFT, which in a few left the potential's cell as it was.", "In our tests the cohesive energies of 22 transition metals missed by 0.4 eV per atom on average, and a compound carries its elements' errors in proportion.", "The states at the Fermi level are averaged over about 0.1 eV.", "A label such as Cu1 counts that element's sites, in the structure's order.", "Our list of phases has no other structure of this formula, so none was compared."], "values": {"formation_energy_eV_per_atom": -0.534, "energy_above_hull_meV_per_atom": 1, "cohesive_energy_eV_per_atom": 4.67, "band_gap_eV": 0.0, "states_at_fermi_level_per_eV_per_atom": 0.44, "unenhanced_sommerfeld_coefficient_mJ_per_K2_per_mol_of_atoms": 1.04, "density_g_per_cm3": 6.76, "volume_Å3_per_atom": 13.56, "magnetic_order": "none", "dimensions_of_bonding": 3, "is_polar": false, "nearest_neighbours_Å": {"Ti–Cu": 2.55, "Ti–Ni": 2.55, "Cu–Al": 2.58, "Ni–Al": 2.58, "Pd–Al": 2.63}, "neighbours": {"Ti": "2 Ni at 2.55 Å, 4 Cu (2 at 2.55 and 2 at 2.65 Å), 2 Pd at 2.65 Å and 5 Al (1 at 2.92 and 4 at 2.99 Å)", "Ni": "4 Ti at 2.55 Å, 4 Al at 2.58 Å and 6 Cu (4 at 2.99 and 2 at 3.04 Å)", "Pd": "4 Al at 2.63 Å, 4 Ti at 2.65 Å and 6 Cu (4 at 2.99 and 2 at 3.04 Å)", "Cu1": "4 Ti at 2.55 Å, 4 Al at 2.58 Å, 4 Ni at 2.99 Å and 2 Pd at 3.04 Å", "Cu2": "4 Al at 2.63 Å, 4 Ti at 2.65 Å, 4 Pd at 2.99 Å and 2 Ni at 3.04 Å", "Al": "2 Ni at 2.58 Å, 4 Cu (2 at 2.58 and 2 at 2.63 Å), 2 Pd at 2.63 Å and 5 Ti (1 at 2.92 and 4 at 2.99 Å)"}, "lowest_mixture_of_other_formulas": [{"formula": "TiNiCuAl", "space_group": "F-43m", "share_of_atoms": 0.5, "formation_energy_eV_per_atom": -0.502, "structure_is_from": "Alexandria"}, {"formula": "TiPdCuAl", "space_group": "F-43m", "share_of_atoms": 0.5, "formation_energy_eV_per_atom": -0.569, "structure_is_from": "OQMD"}], "energy_above_that_mixture_meV_per_atom": 1}, "structure": {"cell": {"a": 4.225, "c": 6.078}, "sites": [["Ti", "2g", 0, 0.5, 0.2363], ["Ni", "1a", 0, 0, 0], ["Pd", "1c", 0.5, 0.5, 0.5], ["Cu", "1b", 0.5, 0.5, 0], ["Cu", "1d", 0, 0, 0.5], ["Al", "2g", 0, 0.5, 0.7566]], "relaxed_in": "r²SCAN", "before_relaxation": {"source": "a calculated one from the Open Quantum Materials Database", "space_group": "P-4m2", "cell": {"a": 4.247, "c": 6.065}, "sites": [["Ti", "2g", 0, 0.5, 0.2362], ["Ni", "1a", 0, 0, 0], ["Pd", "1c", 0.5, 0.5, 0.5], ["Cu", "1b", 0.5, 0.5, 0], ["Cu", "1d", 0, 0, 0.5], ["Al", "2g", 0, 0.5, 0.7564]]}}, "notes_on_the_results": {"notes": ["The formation energy is relative to ω-Ti (lower in r²SCAN than its usual form), ferromagnetic fcc Ni, fcc Pd (ferromagnetic in r²SCAN, unlike the real metal; the moments lower that metal by about 10 meV per Pd atom), fcc Cu and fcc Al.", "No lower state came from starting with parallel or opposed spins."]}, "run_times": {"relaxation_and_ground_state": ["The learned potential PET-OMat, first guess at the structure, which DFT may not use (8 atoms): 14 s on 4 vCPUs (AMD EPYC).", "r²SCAN single point, 10 runs: from 9 s (8 atoms, 288 k-points, light settings) to 29 s (16 atoms, 144 k-points, spin-polarised, light settings) on 4 vCPUs (AMD EPYC), summing to 2.8 min.", "r²SCAN single point, 2 runs (16 atoms, spin-polarised, light settings): 14 s (147 k-points) and 17 s (144 k-points) on 16 vCPUs (AMD EPYC).", "r²SCAN relaxation (8 atoms, 384 k-points, 5 steps): 19 s on 4 vCPUs (AMD EPYC).", "r²SCAN single point with band energies (8 atoms, 392 k-points, bands at 207 k-points): 29 s on 4 vCPUs (AMD EPYC).", "Together these used 24 vCPU-minutes."]}}